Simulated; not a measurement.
{"formula": "CsCuNiF5", "space_group": "Imma", "property": "magnetic ground state among collinear orders", "method": {"name": "r²SCAN+U (U = 3 eV on Cu and 2.4 eV on Ni)", "program": "dft", "known_error": "On oxides and halides with a U in our tests, it told rightly whether a magnet has a net moment or is an antiferromagnet in 158 of 184, missed measured ordered moments by 0.3 μB on average, and gave an order to 10 of 11 that really have none. Its competing phases and elements may have used any of our builds. Put on one zero, their energies agreed within 0.13 meV per atom in nine of ten, but about one magnetic run in fifty ended in another state."}, "notes": ["The moments are spins alone, and a site's is that within a sphere whose radius is about 0.4 of its atom's shortest bond.", "A label such as F1 counts that element's sites, in the structure's order.", "In our tests on five chlorides and bromides, the gap in r²SCAN with a U was up to 1.5 eV too narrow. We have tested no fluoride, whose gap may be several eV too narrow.", "Where Cu is beyond divalent, the gap and the moments can be false: r²SCAN with a U gave both to LaCuO₃, whose films are paramagnetic metals (Wang et al., arXiv:2504.07369, 2025)."], "caution": "Some of these results are doubtful; see the notes after them.", "values": {"magnetic_order": "ferrimagnetic", "kind_of_order_is_decided_in_this_method": true, "net_moment_μB_per_formula_unit": 1.0, "magnetisation_T": 0.094, "site_moments_μB": {"Cu": -0.75, "Ni": 1.74, "F1": 0.05, "F2": -0.03}, "list_of_orders": [{"order": "the ground state's order (spins opposed in none of the Cu–Cu pairs at 3.21 Å, all of the Cu–Ni pairs at 3.57 Å, none of the Ni–Ni pairs at 3.72 Å and none at 6.09 Å)", "energy_meV_per_magnetic_atom": -27}, {"order": "spins opposed in half of the Cu–Cu pairs at 3.21 Å, 3/4 of the Cu–Ni pairs at 3.57 Å, half of the Ni–Ni pairs at 3.72 Å and half at 6.09 Å", "energy_meV_per_magnetic_atom": -23}, {"order": "spins opposed in half of the Cu–Cu pairs at 3.21 Å, 3/4 of the Cu–Ni pairs at 3.57 Å, none of the Ni–Ni pairs at 3.72 Å and half at 6.09 Å", "energy_meV_per_magnetic_atom": -21}, {"order": "spins opposed in all of the Cu–Cu pairs at 3.21 Å, half of the Cu–Ni pairs at 3.57 Å, all of the Ni–Ni pairs at 3.72 Å and all at 6.09 Å", "energy_meV_per_magnetic_atom": -18.5}, {"order": "parallel spins", "energy_meV_per_magnetic_atom": 0}]}, "structure": {"cell": {"a": 6.423, "b": 7.444, "c": 10.361}, "sites": [["Cs", "4e", 0, 0.25, 0.6204], ["Cu", "4c", 0.25, 0.25, 0.25], ["Ni", "4a", 0, 0, 0], ["F", "4e", 0, 0.25, 0.9249], ["F", "16j", 0.2256, 0.0721, 0.1238]], "relaxed_in": "r²SCAN+U (U = 3 eV on Cu and 2.4 eV on Ni)", "starting_structure": "a guess, made by putting other elements into another crystal's structure, and relaxing or resizing it with learned potentials"}, "ground_state": {"method": "r²SCAN+U", "program": "dft", "energy_above_hull_meV_per_atom": 6}, "notes_on_the_results": {"notes": ["By their coarse meshes of k-points, the list's energies can be several meV off.", "Spins are parallel out to 3.21 Å, and opposed in all of the Cu–Ni pairs at 3.57 Å and in none of the Ni–Ni pairs at 3.72 Å.", "This is the lowest state found from 13 collinear starts. The list's distances and energies, per Cu or Ni atom, are from rougher runs with fewer k-points, on the structure relaxed from parallel spins. With the two compared states relaxed and with the full k-points, this state lies 28 meV per Cu or Ni atom below parallel spins. The list leaves out further states, from −18.0 up.", "The electrons with a U may settle in several states, and this is the lowest that a search found in this cell."]}}